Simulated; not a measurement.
{"formula": "SrAsS3", "space_group": "P1", "property": "effective masses", "method": {"name": "r²SCAN+rVV10 without spin–orbit coupling or phonons, as the bare bands' conductivity masses, averaged over each edge's carriers at 300 K", "program": "The DFT code and BoltzTraP2 26.3.1", "known_error": "We have no test on bands as narrow as its holes', whose masses depend strongly on the functional, and whose real carriers often hop as small polarons, while in our tests the electrons' masses of 12 semiconductors were 8% off HSE06's."}, "notes": ["A carrier's mass is the harmonic mean over directions.", "The distance to the next band is the least at one k-point, among the states within 0.1 eV of the edge.", "Coordinates of k are in the reciprocal axes of the conventional cell.", "The remaining notes are on the crystal's structure and ground state.", "The gap in r²SCAN+rVV10 is typically 20 to 30% too narrow, by our tests."], "caution": "Some of these results are doubtful; see the notes after them.", "structure": {"cell": {"a": 5.313, "b": 6.958, "c": 8.044, "alpha": 78.35, "beta": 87.35, "gamma": 70.89}, "sites": [["Sr", "1a", 0, 0, 0], ["Sr", "1a", 0.2283, 0.3396, 0.3393], ["As", "1a", 0.0034, 0.7975, 0.4621], ["As", "1a", 0.1028, 0.485, 0.857], ["S", "1a", 0.2461, 0.7445, 0.7213], ["S", "1a", 0.3553, 0.7338, 0.2993], ["S", "1a", 0.4094, 0.2258, 0.0071], ["S", "1a", 0.8179, 0.1335, 0.3674], ["S", "1a", 0.8229, 0.6128, 0.0414], ["S", "1a", 0.9489, 0.3487, 0.6848]], "relaxed_in": "r²SCAN+rVV10", "starting_structure": "a calculated one from the Alexandria database"}, "values": {"electron_mass_mₑ": 1.1, "electron_masses_by_direction_mₑ": {"at 3° from [011]": 0.59, "at 17° from [1−11]": 1.4, "at 24° from a": 3.0}, "electron_density_of_states_mass_mₑ": 1.9, "effective_density_of_conduction_states_at_300_K_per_cm3": 6.3e+19, "conduction_bottom_at": "near k = (0.12, 0.07, −0.07)", "distance_to_the_next_conduction_band_eV": 0.38, "hole_mass_mₑ": 3.3, "hole_masses_by_direction_mₑ": {"at 22° from a": 2.0, "at 23° from [1−11]": 4.0, "at 12° from [1−1−1]": 7.3}, "hole_density_of_states_mass_mₑ": 7.6, "effective_density_of_valence_states_at_300_K_per_cm3": 5.2e+20, "valence_top_at": "zone-boundary point k = (0.5, 0, −0.5)", "distance_to_the_next_valence_band_eV": 0.24}, "ground_state": {"method": "r²SCAN+rVV10", "program": "dft", "energy_above_hull_meV_per_atom": 102, "magnetic_order": "none"}, "notes_on_the_results": {"notes": ["HSE06 puts the valence top at zone-boundary point k = (0.5, 0, 0), so the holes' masses may differ from these.", "The remaining notes are on the crystal's structure and ground state.", "The crystal lies 102 meV per atom above another structure of this formula, one built by analogy with a form of SrPS₃, in space group P2_1/c."]}, "run_times": {"this_property": ["r²SCAN+rVV10 single point with band energies, 5 runs (10 atoms, 40 k-points): from 14 s (bands at 265 k-points) to 19 s (bands at 320 k-points) on 16 vCPUs (AMD EPYC), summing to 86 s.", "r²SCAN+rVV10 single point with band energies (10 atoms, 40 k-points, bands at 1 k-point): 15 s on 4 vCPUs (AMD EPYC).", "BoltzTraP2, band interpolation and Boltzmann transport (10 atoms, 5 bands, 622 irreducible k-points): 9 s on 4 vCPUs (AMD EPYC).", "Together these used 25 vCPU-minutes."]}}